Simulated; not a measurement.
{"formula": "CdSnP2", "space_group": "I-42d", "property": "core-level shift in X-ray photoemission", "of": {"line": "Sn 3d", "reference": "white tin, in space group 141"}, "method": {"name": "r²SCAN without spin–orbit coupling, with a core electron taken out of one atom in a supercell of 64 atoms, and the valence electrons relaxed (ΔSCF). Our own script subtracts the reference crystal's result", "program": "VASP 6.6.1, with our DFT code and pydefect 0.10.1 for a charged supercell's images", "known_error": "In our tests on 31 lines of mostly covalent crystals with a gap and no oxygen or halogen, it missed the measured shifts by 0.3 eV on average, usually too high, and by about 0.9 in diamond, AlN and ZnS, while in ionic oxides most shifts were about 1 eV too high."}, "notes": ["The hole leaves the supercell charged. The screening part includes a correction of +0.17 eV for its periodic images, with the electrons' permittivity of 10.4 to 10.5 that our DFT code gives in r²SCAN.", "Counted from the valence band's top, as the known error's measurements of such crystals are too, a shift tells as much of that top as of the atom's charge. Counted from the Fermi level, as most spectra are, the line would lie higher by up to that top's real distance from the conduction band. The top is r²SCAN's, whose error differs between kinds of state, so a small shift between two crystals with unlike tops may be the functional's.", "A positive shift is a higher binding energy than the reference's. The initial-state part is from the level's depth in the ground state, and the screening part is positive where the hole is screened less well than in the reference. Satellites, vibrations and surfaces are left out.", "The level's depth is from the crystal's own cell, and the screening part from two runs of the supercell with the same settings, with the hole and without. There the hole's atom is a species of its own, and the others may have softer PAW files.", "The reference was calculated at its measured structure."], "caution": "The crystal's structure or ground state is in some doubt; see the notes after the results.", "structure": {"cell": {"a": 5.911, "c": 11.551}, "sites": [["Cd", "4a", 0, 0, 0], ["Sn", "4b", 0, 0, 0.5], ["P", "8d", 0.2571, 0.25, 0.125]], "relaxed_in": "r²SCAN+rVV10", "starting_structure": "a calculated one from the Materials Project"}, "values": {"binding_energy_from_the_valence_band_top_eV": 485.55, "binding_energy_shift_eV": 0.65, "initial_state_part_eV": -0.02, "screening_part_eV": 0.67, "counted_from": "the valence band's top", "reference_counted_from": "the Fermi level"}, "ground_state": {"method": "r²SCAN+rVV10", "program": "our DFT code", "energy_above_hull_meV_per_atom": 0, "magnetic_order": "none"}, "notes_on_the_results": {"notes": ["The remaining notes are on the crystal's structure and ground state.", "At its size, the gap in r²SCAN+rVV10 is typically 20 to 40% too narrow, by our tests, and can be under half the real one."]}, "run_times": {"this_property": ["Our DFT code, r²SCAN DFPT permittivity and Born charges with their ground state (8 atoms, 147 k-points, 256-point k-mesh for the field's response in a reduced basis): 88 s on 16 vCPUs (AMD EPYC).", "pydefect, image-charge correction: 3 s on 4 vCPUs (AMD EPYC).", "Its runs, timed or not, include those on its reference."]}}